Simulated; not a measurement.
{"material": "amorphous Ge₀.₈Ti₀.₂O₂ on Si", "family": "amorphous insulators on silicon, germanium and other cubic channels", "design": {"channel": "Si", "host": "Ge", "guest": "Ti", "share": 0.2, "nitrogen": 0}, "what": "one periodic stack of amorphous Ge₀.₈Ti₀.₂O₂ and Si(001), with two interfaces", "formula": "Ti8Ge32O96Si88", "method": "A stack is periodic, with two abrupt interfaces on Si(001), and has no native oxide, interlayer, hydrogen or fixed charge. The insulator has just enough extra anions to take the electrons of the faces' cut bonds. The insulator was melted and quenched between the faces by the learned potential PET-MAD, with every mass set to 25 u, under restraints that keep the channel whole, its back bonds free of anions, the anions apart and the film unpolarised. Then r²SCAN relaxed it for up to about eight steps at one k-point, with the channel's inner planes held, and lined up the two sides by the potentials at their atoms. The insulator's edges are medians over 6 cells of the glass alone, which PET-MAD quenched and r²SCAN relaxed. They are from PBE0 with 1/ε∞ of exact exchange, in one snapshot of PET-MAD's zero-point and 300 K vibrations. The channel's edges are HSE06's at r²SCAN's lattice, with the valence edge raised as spin–orbit coupling raises r²SCAN's. The code is our DFT code, but for the channel's lattice and spin–orbit shift and the glass's ε∞, which are VASP's.", "check_against_measurements": {"summary": "This method failed its check, against internal photoemission from one group on 12 channels and photoemission from seven groups on silicon. Between channels, a change in the insulator's conduction edge over the channel's valence edge was 0.68 eV off (root mean square), where 0.5 was allowed and predicting no change gives 0.70. A change of insulator was 0.69 eV off for electrons, against 0.64, and 0.87 for holes, against 0.92. Without silica, both were about twice as far off as predicting no change. Against internal photoemission, the conduction edges of insulators other than silica lay 0.5 eV too low on silicon, on average, and 0.5 eV too high on germanium. Barriers for holes were 0.7 eV too high on average, and Al₂O₃'s and HfO₂'s on silicon 0.9 to 2.3 eV too high. Nine of the alloy channels weren't compared, SiGe among them. The channel's gap, which the barrier for electrons subtracts, is unchecked, as are the density, the permittivity and the bonds.", "properties": {}}, "caveats": ["The potential feels no long-range field, and it sets where the ions near the interface end up, and so the interface's dipole. Melting eight pairs again in r²SCAN moved their mean barriers by up to 0.7 eV, and the standard errors leave that out.", "A stack has a gap if r²SCAN gives it over 0.3 eV at its one k-point. The others are averaged in, and the mean is unsound if they are the majority.", "By our own rule, a cell is partly crystallised if its cations' strongest Bragg peak is over half a perfect crystal's. Glassy ones have 0.15 to 0.4 of it, and some lie between.", "The hybrid's gaps of these glasses can miss those of real films by about 2 eV either way. Silica's is 9.9 eV against a measured 8.9 (Afanas'ev and Stesmans, 2000)."], "this_stack": {"electron_barrier_ev": 2.123, "hole_barrier_ev": 3.48, "r2scan_gap_at_one_k_point_ev": 0.41}, "mean_of_all_stacks": {"electron_barrier_ev": 1.458, "hole_barrier_ev": 4.144, "percent_with_a_gap": 60.0}, "partly_crystallised": false, "strongest_bragg_peak_of_the_cations": 0.266, "mean_atom_of_the_channel_faces": {"bonds_to_insulator_anions": 2.062, "bonds_to_insulator_cations": 0.0, "bonds_along_the_face": 0.0, "share_with_under_four_bonds": 0.0}, "largest_force_left_ev_angstrom": 0.129, "quench_ps": 14.4, "structure_from_learned_potential": {"lattice_angstrom": [[10.88, 0.0, 0.0], [0.0, 10.88, 0.0], [0.0, 0.0, 33.346]], "sites_fractional": [["Si", 0.0284, 0.0093, 0.4022], ["Si", 0.2179, 0.2363, 0.4095], ["Si", 0.0342, 0.5153, 0.4106], ["Si", 0.2344, 0.7334, 0.405], ["Si", 0.5285, 0.0251, 0.4069], ["Si", 0.7274, 0.2447, 0.4079], ["Si", 0.5285, 0.5116, 0.4077], ["Si", 0.7179, 0.7411, 0.4082], ["Si", 0.1239, 0.3757, 0.3645], ["Si", 0.3732, 0.1309, 0.3707], ["Si", 0.1324, 0.8712, 0.3614], ["Si", 0.3761, 0.6162, 0.3681], ["Si", 0.6275, 0.3766, 0.3632], ["Si", 0.8756, 0.1285, 0.3696], ["Si", 0.623, 0.8794, 0.364], ["Si", 0.8778, 0.6275, 0.3732], ["Si", 0.9968, 0.2499, 0.3262], ["Si", 0.2576, 0.0046, 0.3259], ["Si", 0.9958, 0.7469, 0.3267], ["Si", 0.252, 0.498, 0.3256], ["Si", 0.4969, 0.2495, 0.3265], ["Si", 0.7539, 0.0038, 0.3264], ["Si", 0.4965, 0.7478, 0.3266], ["Si", 0.7572, 0.506, 0.3272], ["Si", 0.125, 0.125, 0.2855], ["Si", 0.375, 0.375, 0.2855], ["Si", 0.125, 0.625, 0.2855], ["Si", 0.375, 0.875, 0.2855], ["Si", 0.625, 0.125, 0.2855], ["Si", 0.875, 0.375, 0.2855], ["Si", 0.625, 0.625, 0.2855], ["Si", 0.875, 0.875, 0.2855], ["Si", 0.0, 0.0, 0.2447], ["Si", 0.25, 0.25, 0.2447], ["Si", 0.0, 0.5, 0.2447], ["Si", 0.25, 0.75, 0.2447], ["Si", 0.5, 0.0, 0.2447], ["Si", 0.75, 0.25, 0.2447], ["Si", 0.5, 0.5, 0.2447], ["Si", 0.75, 0.75, 0.2447], ["Si", 0.125, 0.375, 0.2039], ["Si", 0.375, 0.125, 0.2039], ["Si", 0.125, 0.875, 0.2039], ["Si", 0.375, 0.625, 0.2039], ["Si", 0.625, 0.375, 0.2039], ["Si", 0.875, 0.125, 0.2039], ["Si", 0.625, 0.875, 0.2039], ["Si", 0.875, 0.625, 0.2039], ["Si", 0.0, 0.25, 0.1631], ["Si", 0.25, 0.0, 0.1631], ["Si", 0.0, 0.75, 0.1631], ["Si", 0.25, 0.5, 0.1631], ["Si", 0.5, 0.25, 0.1631], ["Si", 0.75, 0.0, 0.1631], ["Si", 0.5, 0.75, 0.1631], ["Si", 0.75, 0.5, 0.1631], ["Si", 0.125, 0.125, 0.1223], ["Si", 0.375, 0.375, 0.1223], ["Si", 0.125, 0.625, 0.1223], ["Si", 0.375, 0.875, 0.1223], ["Si", 0.625, 0.125, 0.1223], ["Si", 0.875, 0.375, 0.1223], ["Si", 0.625, 0.625, 0.1223], ["Si", 0.875, 0.875, 0.1223], ["Si", 0.9968, 0.0032, 0.08], ["Si", 0.2444, 0.249, 0.0802], ["Si", 0.0038, 0.4982, 0.0791], ["Si", 0.255, 0.7399, 0.0816], ["Si", 0.4998, 0.9965, 0.0809], ["Si", 0.7543, 0.2475, 0.0811], ["Si", 0.4998, 0.5015, 0.0824], ["Si", 0.7477, 0.7534, 0.0797], ["Si", 0.1236, 0.3663, 0.0356], ["Si", 0.3638, 0.1124, 0.041], ["Si", 0.1249, 0.8675, 0.0453], ["Si", 0.3756, 0.6109, 0.0378], ["Si", 0.6255, 0.3767, 0.0437], ["Si", 0.8707, 0.125, 0.0353], ["Si", 0.6225, 0.8768, 0.0364], ["Si", 0.8696, 0.6232, 0.04], ["Si", 0.9658, 0.2588, 0.9869], ["Si", 0.2676, 0.9533, 0.0005], ["Si", 0.9939, 0.7575, 0.0031], ["Si", 0.2924, 0.4455, 0.9947], ["Si", 0.4966, 0.2451, 0.0083], ["Si", 0.7022, 0.0425, 0.9942], ["Si", 0.4831, 0.7552, 0.997], ["Si", 0.7627, 0.4777, 0.9987], ["O", 0.0032, 0.9224, 0.6318], ["O", 0.0962, 0.0474, 0.8943], ["Ge", 0.2038, 0.6949, 0.6326], ["Ge", 0.5824, 0.544, 0.8276], ["O", 0.816, 0.3031, 0.7905], ["O", 0.9257, 0.1749, 0.6315], ["O", 0.6301, 0.1331, 0.4137], ["O", 0.7472, 0.317, 0.45], ["Ge", 0.6969, 0.8809, 0.5653], ["O", 0.4043, 0.3446, 0.9857], ["O", 0.0346, 0.0845, 0.5655], ["O", 0.8737, 0.4396, 0.8772], ["O", 0.2219, 0.1129, 0.6867], ["O", 0.3542, 0.8858, 0.5511], ["O", 0.0205, 0.4405, 0.4512], ["O", 0.7675, 0.744, 0.5508], ["O", 0.4542, 0.5827, 0.7978], ["O", 0.2101, 0.7088, 0.5118], ["O", 0.0317, 0.9551, 0.7153], ["O", 0.1843, 0.7928, 0.6745], ["Ge", 0.7338, 0.3408, 0.565], ["O", 0.0387, 0.5357, 0.7304], ["Ge", 0.9525, 0.8693, 0.6786], ["O", 0.444, 0.9522, 0.7958], ["Ge", 0.6451, 0.6321, 0.9245], ["O", 0.2132, 0.9655, 0.4893], ["O", 0.6222, 0.9873, 0.7397], ["O", 0.2472, 0.3021, 0.4506], ["O", 0.23, 0.7159, 0.9182], ["O", 0.9651, 0.6, 0.5267], ["O", 0.9962, 0.8619, 0.522], ["O", 0.7399, 0.0049, 0.9482], ["Ti", 0.126, 0.085, 0.7298], ["Ti", 0.1807, 0.8678, 0.9126], ["O", 0.5861, 0.3847, 0.83], ["O", 0.0138, 0.4759, 0.9495], ["O", 0.0078, 0.8295, 0.9072], ["O", 0.4677, 0.1662, 0.6848], ["O", 0.2002, 0.0393, 0.776], ["O", 0.8949, 0.4232, 0.665], ["O", 0.9035, 0.8533, 0.98], ["O", 0.582, 0.5969, 0.8775], ["O", 0.3796, 0.9893, 0.6283], ["O", 0.4822, 0.7632, 0.4944], ["Ge", 0.1005, 0.5151, 0.7777], ["Ge", 0.4648, 0.2636, 0.7269], ["O", 0.9857, 0.116, 0.4876], ["O", 0.178, 0.8009, 0.7583], ["Ge", 0.3863, 0.0633, 0.8867], ["O", 0.1409, 0.5551, 0.6495], ["O", 0.6176, 0.3437, 0.5271], ["Ge", 0.9701, 0.5463, 0.8503], ["O", 0.0313, 0.2183, 0.7443], ["O", 0.3596, 0.656, 0.7219], ["Ge", 0.2769, 0.7925, 0.7179], ["Ti", 0.6588, 0.2671, 0.7998], ["O", 0.0952, 0.5605, 0.8822], ["Ge", 0.6877, 0.1162, 0.903], ["O", 0.6824, 0.8473, 0.8135], ["O", 0.5052, 0.9684, 0.4507], ["Ge", 0.5936, 0.8652, 0.4806], ["O", 0.3744, 0.9196, 0.7118], ["Ge", 0.9235, 0.1895, 0.7821], ["O", 0.3032, 0.796, 0.4407], ["O", 0.8018, 0.9237, 0.6859], ["O", 0.1114, 0.7299, 0.5919], ["O", 0.3571, 0.7201, 0.6183], ["Ge", 0.6039, 0.9707, 0.7919], ["Ge", 0.8079, 0.598, 0.5351], ["O", 0.9008, 0.7771, 0.7699], ["Ge", 0.7619, 0.039, 0.7199], ["O", 0.3662, 0.2038, 0.7626], ["O", 0.5406, 0.0378, 0.8969], ["Ge", 0.3647, 0.0424, 0.6769], ["O", 0.877, 0.68, 0.8463], ["O", 0.6088, 0.2687, 0.749], ["Ge", 0.9837, 0.0193, 0.8571], ["Ge", 0.9941, 0.2037, 0.5318], ["O", 0.0972, 0.3212, 0.5262], ["Ge", 0.3438, 0.0797, 0.7954], ["O", 0.1067, 0.2024, 0.9724], ["O", 0.7561, 0.7437, 0.9176], ["O", 0.9389, 0.7092, 0.6754], ["O", 0.0045, 0.4387, 0.8106], ["O", 0.5301, 0.6948, 0.9552], ["O", 0.1049, 0.3002, 0.8926], ["Ge", 0.9358, 0.0382, 0.6038], ["O", 0.6382, 0.1087, 0.8172], ["O", 0.6215, 0.6276, 0.4113], ["Ti", 0.8172, 0.2759, 0.6538], ["O", 0.7017, 0.5971, 0.7957], ["O", 0.7198, 0.8106, 0.4514], ["Ge", 0.9711, 0.3711, 0.9122], ["O", 0.053, 0.9022, 0.8284], ["O", 0.8625, 0.368, 0.0002], ["O", 0.3115, 0.9227, 0.8825], ["O", 0.5964, 0.1519, 0.9848], ["O", 0.9957, 0.925, 0.4405], ["O", 0.7594, 0.1782, 0.6936], ["Ti", 0.0705, 0.7235, 0.5398], ["Ge", 0.4145, 0.8606, 0.598], ["Ti", 0.317, 0.8298, 0.4991], ["O", 0.7747, 0.4944, 0.5732], ["O", 0.7022, 0.2901, 0.6131], ["O", 0.0894, 0.6816, 0.9764], ["O", 0.3152, 0.1595, 0.9227], ["O", 0.1255, 0.1184, 0.4128], ["O", 0.7355, 0.5496, 0.4902], ["Ge", 0.0519, 0.7956, 0.7901], ["O", 0.8413, 0.9882, 0.8799], ["Ge", 0.155, 0.1769, 0.9221], ["O", 0.1297, 0.6306, 0.4158], ["Ti", 0.8601, 0.8694, 0.9257], ["O", 0.436, 0.4209, 0.7196], ["Ge", 0.166, 0.4195, 0.4877], ["Ti", 0.997, 0.5518, 0.6787], ["Ge", 0.3801, 0.5302, 0.7543], ["O", 0.193, 0.9637, 0.959], ["O", 0.3517, 0.1461, 0.8424], ["O", 0.7072, 0.512, 0.9539], ["O", 0.2472, 0.4589, 0.7723], ["Ge", 0.0545, 0.9708, 0.4886], ["O", 0.0915, 0.6493, 0.8086], ["O", 0.5239, 0.4462, 0.4519], ["O", 0.9835, 0.1528, 0.8287], ["Ge", 0.6554, 0.4124, 0.4814], ["O", 0.8441, 0.2515, 0.5416], ["O", 0.906, 0.2476, 0.94], ["O", 0.655, 0.9514, 0.5197], ["Ge", 0.7885, 0.7291, 0.8055], ["O", 0.5751, 0.8456, 0.597], ["O", 0.8464, 0.0561, 0.7646], ["O", 0.2594, 0.4958, 0.9508], ["O", 0.7907, 0.9894, 0.5878], ["Ge", 0.1329, 0.5873, 0.9339], ["O", 0.3827, 0.8633, 0.9882]]}, "structure_after_r2scan": {"lattice_angstrom": [[10.88, 0.0, 0.0], [0.0, 10.88, 0.0], [0.0, 0.0, 33.346]], "sites_fractional": [["Si", 0.0281, 0.011, 0.4045], ["Si", 0.2184, 0.2367, 0.4113], ["Si", 0.0343, 0.5178, 0.4124], ["Si", 0.2347, 0.7345, 0.4074], ["Si", 0.5288, 0.0285, 0.4087], ["Si", 0.7267, 0.2466, 0.4094], ["Si", 0.5287, 0.5135, 0.409], ["Si", 0.7167, 0.7432, 0.4098], ["Si", 0.1243, 0.3767, 0.3654], ["Si", 0.373, 0.131, 0.3708], ["Si", 0.132, 0.8722, 0.3632], ["Si", 0.3757, 0.6178, 0.3691], ["Si", 0.627, 0.3778, 0.3641], ["Si", 0.875, 0.1295, 0.3707], ["Si", 0.6221, 0.8817, 0.3648], ["Si", 0.8772, 0.6291, 0.3735], ["Si", 0.9973, 0.2501, 0.3271], ["Si", 0.2562, 0.004, 0.3267], ["Si", 0.9972, 0.748, 0.3275], ["Si", 0.2523, 0.499, 0.3264], ["Si", 0.4973, 0.25, 0.3271], ["Si", 0.7541, 0.0046, 0.3271], ["Si", 0.4969, 0.7482, 0.3273], ["Si", 0.7568, 0.5062, 0.3278], ["Si", 0.125, 0.125, 0.2855], ["Si", 0.375, 0.375, 0.2855], ["Si", 0.125, 0.625, 0.2855], ["Si", 0.375, 0.875, 0.2855], ["Si", 0.625, 0.125, 0.2855], ["Si", 0.875, 0.375, 0.2855], ["Si", 0.625, 0.625, 0.2855], ["Si", 0.875, 0.875, 0.2855], ["Si", 0.0, 0.0, 0.2447], ["Si", 0.25, 0.25, 0.2447], ["Si", 0.0, 0.5, 0.2447], ["Si", 0.25, 0.75, 0.2447], ["Si", 0.5, 0.0, 0.2447], ["Si", 0.75, 0.25, 0.2447], ["Si", 0.5, 0.5, 0.2447], ["Si", 0.75, 0.75, 0.2447], ["Si", 0.125, 0.375, 0.2039], ["Si", 0.375, 0.125, 0.2039], ["Si", 0.125, 0.875, 0.2039], ["Si", 0.375, 0.625, 0.2039], ["Si", 0.625, 0.375, 0.2039], ["Si", 0.875, 0.125, 0.2039], ["Si", 0.625, 0.875, 0.2039], ["Si", 0.875, 0.625, 0.2039], ["Si", 0.0, 0.25, 0.1631], ["Si", 0.25, 0.0, 0.1631], ["Si", 0.0, 0.75, 0.1631], ["Si", 0.25, 0.5, 0.1631], ["Si", 0.5, 0.25, 0.1631], ["Si", 0.75, 0.0, 0.1631], ["Si", 0.5, 0.75, 0.1631], ["Si", 0.75, 0.5, 0.1631], ["Si", 0.125, 0.125, 0.1223], ["Si", 0.375, 0.375, 0.1223], ["Si", 0.125, 0.625, 0.1223], ["Si", 0.375, 0.875, 0.1223], ["Si", 0.625, 0.125, 0.1223], ["Si", 0.875, 0.375, 0.1223], ["Si", 0.625, 0.625, 0.1223], ["Si", 0.875, 0.875, 0.1223], ["Si", 0.9961, 0.0044, 0.0803], ["Si", 0.2489, 0.2457, 0.0812], ["Si", 0.9993, 0.5036, 0.0798], ["Si", 0.2523, 0.7424, 0.0823], ["Si", 0.498, 0.9975, 0.0812], ["Si", 0.7539, 0.2472, 0.0814], ["Si", 0.5014, 0.5005, 0.0826], ["Si", 0.7464, 0.7543, 0.0803], ["Si", 0.1505, 0.3939, 0.0419], ["Si", 0.3648, 0.1136, 0.0403], ["Si", 0.1256, 0.8717, 0.0457], ["Si", 0.3726, 0.6113, 0.04], ["Si", 0.6284, 0.3771, 0.044], ["Si", 0.8611, 0.1175, 0.0356], ["Si", 0.6179, 0.8748, 0.0373], ["Si", 0.8698, 0.6288, 0.0401], ["Si", 0.9363, 0.2455, 0.9837], ["Si", 0.2679, 0.9548, 0.0011], ["Si", 0.9952, 0.763, 0.0044], ["Si", 0.2985, 0.4534, 0.9934], ["Si", 0.4979, 0.2482, 0.0093], ["Si", 0.6949, 0.0379, 0.9957], ["Si", 0.4802, 0.7537, 0.9993], ["Si", 0.7716, 0.4767, 0.0014], ["O", 0.0146, 0.9403, 0.6336], ["O", 0.0759, 0.0592, 0.8984], ["Ge", 0.2083, 0.7034, 0.6345], ["Ge", 0.5837, 0.5497, 0.8308], ["O", 0.8099, 0.3121, 0.7858], ["O", 0.9207, 0.1824, 0.6362], ["O", 0.6289, 0.1365, 0.4172], ["O", 0.75, 0.3221, 0.4509], ["Ge", 0.7019, 0.8909, 0.566], ["O", 0.4056, 0.3492, 0.9863], ["O", 0.0426, 0.1063, 0.5696], ["O", 0.8654, 0.4585, 0.8781], ["O", 0.2135, 0.1259, 0.684], ["O", 0.3537, 0.8965, 0.5533], ["O", 0.0236, 0.4405, 0.4526], ["O", 0.7714, 0.7522, 0.5532], ["O", 0.4495, 0.5812, 0.8033], ["O", 0.21, 0.7191, 0.5151], ["O", 0.0443, 0.9662, 0.7189], ["O", 0.1919, 0.8062, 0.6755], ["Ge", 0.7362, 0.3515, 0.5663], ["O", 0.0242, 0.5461, 0.7325], ["Ge", 0.9635, 0.8878, 0.6803], ["O", 0.4474, 0.9714, 0.797], ["Ge", 0.6481, 0.6278, 0.9279], ["O", 0.2155, 0.9727, 0.4912], ["O", 0.6284, 0.9963, 0.7411], ["O", 0.2507, 0.3015, 0.4522], ["O", 0.2304, 0.729, 0.9201], ["O", 0.9662, 0.6101, 0.5278], ["O", 0.9999, 0.8767, 0.5269], ["O", 0.735, 0.0044, 0.9495], ["Ti", 0.1409, 0.0991, 0.7327], ["Ti", 0.1757, 0.8781, 0.913], ["O", 0.5964, 0.391, 0.8351], ["O", 0.0046, 0.4935, 0.95], ["O", 0.0064, 0.8332, 0.9095], ["O", 0.4603, 0.1814, 0.6861], ["O", 0.1925, 0.0343, 0.7818], ["O", 0.8946, 0.4381, 0.6655], ["O", 0.9059, 0.8613, 0.9818], ["O", 0.5816, 0.6022, 0.8809], ["O", 0.3878, 0.9947, 0.6306], ["O", 0.4847, 0.7698, 0.4983], ["Ge", 0.0916, 0.5303, 0.779], ["Ge", 0.4443, 0.2729, 0.729], ["O", 0.9887, 0.1246, 0.4908], ["O", 0.1742, 0.7922, 0.7596], ["Ge", 0.3752, 0.0807, 0.8865], ["O", 0.1472, 0.5668, 0.6549], ["O", 0.6216, 0.3483, 0.5281], ["Ge", 0.9659, 0.5635, 0.8512], ["O", 0.0411, 0.2275, 0.7481], ["O", 0.3734, 0.6796, 0.7269], ["Ge", 0.2771, 0.8074, 0.7201], ["Ti", 0.6593, 0.2717, 0.8037], ["O", 0.0923, 0.577, 0.883], ["Ge", 0.6786, 0.1169, 0.9027], ["O", 0.6742, 0.8552, 0.8155], ["O", 0.5032, 0.9698, 0.4522], ["Ge", 0.5954, 0.8697, 0.4821], ["O", 0.3584, 0.9465, 0.7167], ["Ge", 0.9234, 0.2008, 0.7825], ["O", 0.3033, 0.7962, 0.4435], ["O", 0.8136, 0.9474, 0.6859], ["O", 0.109, 0.7336, 0.5953], ["O", 0.3618, 0.7281, 0.62], ["Ge", 0.6077, 0.9843, 0.7931], ["Ge", 0.8085, 0.607, 0.5356], ["O", 0.8932, 0.7916, 0.7712], ["Ge", 0.7644, 0.0562, 0.7205], ["O", 0.3255, 0.2005, 0.7566], ["O", 0.524, 0.0489, 0.9017], ["Ge", 0.3576, 0.0574, 0.6767], ["O", 0.8658, 0.6932, 0.849], ["O", 0.572, 0.2544, 0.7594], ["Ge", 0.9721, 0.0294, 0.8581], ["Ge", 0.0022, 0.2183, 0.5334], ["O", 0.1078, 0.3326, 0.5272], ["Ge", 0.3362, 0.088, 0.7963], ["O", 0.0841, 0.2177, 0.9741], ["O", 0.7567, 0.7421, 0.9236], ["O", 0.9463, 0.7275, 0.6776], ["O", 0.0013, 0.45, 0.8129], ["O", 0.5313, 0.6848, 0.9595], ["O", 0.09, 0.3134, 0.8953], ["Ge", 0.94, 0.0522, 0.6055], ["O", 0.653, 0.1123, 0.8224], ["O", 0.6206, 0.6301, 0.4136], ["Ti", 0.8148, 0.2904, 0.6559], ["O", 0.6967, 0.6066, 0.7974], ["O", 0.721, 0.8133, 0.4529], ["Ge", 0.9572, 0.3878, 0.9138], ["O", 0.043, 0.9108, 0.8309], ["O", 0.8835, 0.3733, 0.0041], ["O", 0.2941, 0.9445, 0.8796], ["O", 0.5954, 0.1524, 0.9865], ["O", 0.996, 0.9302, 0.4439], ["O", 0.7531, 0.202, 0.6984], ["Ti", 0.0702, 0.7332, 0.5426], ["Ge", 0.4196, 0.8677, 0.599], ["Ti", 0.3186, 0.8373, 0.501], ["O", 0.7742, 0.5058, 0.5743], ["O", 0.7028, 0.302, 0.6146], ["O", 0.095, 0.6879, 0.979], ["O", 0.3005, 0.1768, 0.9224], ["O", 0.1247, 0.1204, 0.4151], ["O", 0.7359, 0.5561, 0.4911], ["Ge", 0.0454, 0.8114, 0.7901], ["O", 0.8339, 0.9875, 0.8813], ["Ge", 0.1408, 0.1892, 0.9235], ["O", 0.1278, 0.6342, 0.418], ["Ti", 0.857, 0.872, 0.9277], ["O", 0.4343, 0.4329, 0.7243], ["Ge", 0.1749, 0.4271, 0.4872], ["Ti", 0.9961, 0.5666, 0.68], ["Ge", 0.3784, 0.5476, 0.7574], ["O", 0.1955, 0.9752, 0.9594], ["O", 0.3575, 0.1665, 0.8414], ["O", 0.7147, 0.5065, 0.9566], ["O", 0.2403, 0.4814, 0.7727], ["Ge", 0.0566, 0.9794, 0.4911], ["O", 0.0748, 0.663, 0.8106], ["O", 0.5239, 0.4486, 0.4534], ["O", 0.9662, 0.1664, 0.8317], ["Ge", 0.6575, 0.4174, 0.4822], ["O", 0.8534, 0.2668, 0.5448], ["O", 0.8795, 0.2609, 0.9382], ["O", 0.6591, 0.959, 0.5203], ["Ge", 0.7829, 0.7402, 0.8068], ["O", 0.5803, 0.8569, 0.5983], ["O", 0.8515, 0.0657, 0.7651], ["O", 0.2544, 0.502, 0.9508], ["O", 0.7967, 0.9979, 0.5892], ["Ge", 0.1294, 0.5992, 0.9345], ["O", 0.3797, 0.8605, 0.9891]]}, "definitions": "The barrier for holes is the channel's valence edge less the insulator's, and that for electrons is the insulator's conduction edge less the channel's. By our own rule, the glass's valence edge passes over one filled level for every 20 anions, which in oxides usually puts it 0.2 to 0.7 eV under the highest, and with nitrogen can put it further. Its conduction edge passes over up to as many empty levels that are spread over fewer than ten atoms.", "run_times": ["r²SCAN and HSE06 on the channel's crystal in our DFT code (8 atoms): 26 s on 16 vCPUs (Intel Xeon).", "melt, quench and vibrations of the glass with PET-MAD, 6 runs (105 atoms): 831 to 1,770 s each on 4 vCPUs (Intel Xeon).", "r²SCAN relaxation of the glass in our DFT code, 6 runs (105 atoms): 227 to 705 s each on 16 vCPUs (Intel Xeon).", "levels of the glass in our DFT code, once with HSE06 and twice with dielectric-dependent PBE0, 6 runs (105 atoms): 500 to 830 s each on 16 vCPUs (AMD EPYC, Intel Xeon).", "melt and quench of the insulator on the channel with PET-MAD, 10 runs (224 atoms): 664 to 1,616 s each on 16 vCPUs (AMD EPYC, Intel Xeon).", "r²SCAN relaxation of the stack in our DFT code, 10 runs (224 atoms): 212 to 462 s each on 16 vCPUs (Intel Xeon)."]}